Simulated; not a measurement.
{"series": "the O vacancy in a stack of GeO₂ on Ge(110), by its depth at interface 1, Ge(110) under GeO₂", "what_changes": "its depth, and with it the local bonds and strain, and the potential of any built-in field, which in a glass is an accident of this small cell", "about": "These values are gathered from the members' own records, and the series may have further members that aren't given here. A pair of members is compared in the methods that have both. The methods disagree on it if two put it in opposite orders, each by more than any stated margin, and it's otherwise too close to tell if one is within that margin. Signs are counted likewise. A percentage is null where the mean size is within the margin. Agreement between methods doesn't show that they're right.", "quantities": [{"quantity": "the level 0/−2, in eV over the valence edge of Ge"}, {"quantity": "the formation energy of charge 0, in eV, with atoms exchanged with their elements", "methods_and_checks": ["Plane-wave PAW DFT, with waves that fade out about a cutoff of 510 eV and end at 561, the one k-point (¼, ¼, ¼) and 0.01 eV of Gaussian smearing. The meta-GGA r²SCAN and the screened hybrid HSE06 each relaxed all the atoms, at a fixed lattice. Each cell is a periodic stack of 200 to 350 atoms or so, and a charge's images are corrected for in a model of layered dielectrics. Each charge has the lowest form that a search found near that site with the charge kept at the defect. Where a level lies outside the stack's gap, one of its charges is only metastable, and may lie several eV over a form that gives its carrier to the bands. A layer's band edges are calculated apart, in the same functional on a k-mesh, and lined up by the potential at its inner atoms. They are the bulk material's, and lack a thin layer's confinement, though a monolayer's are those of the lone sheet. A crystal's have r²SCAN's shift from spin–orbit coupling, which nothing else has, and a glass's lie in the tails of its bands. Against 10 measured levels of dangling bonds at Si and SiC under SiO₂, HSE06 was 0.58 eV off on average (28% of the gap). That failed our check, as it did no better between like cases than predicting no change. On Si its +1/0 levels were on average 0.31 eV too low (28%), and its 0/−1 levels 0.13 eV too high (12%). On SiC those of a C adatom over a second-layer C, which may not be the measured centre, were 2.01 eV too high (62%). Against 46 measured levels of main-group defects in bulk crystals, placed in the middle of such stacks' channels, HSE06 gave a value for 43, and was 0.13 eV off on average (7% of the gap). That missed our marks, but beat predicting no change between like cases. Against 24 measured levels of transition metals placed likewise, HSE06 was 0.18 eV off on average (13% of the gap). That passed our check. Against 9 measured levels in insulators, which are less surely assigned, HSE06 gave a value for 7, and was 0.54 eV off on average (8% of the insulator's calculated gap), mostly too low. That missed our marks, but beat predicting no change between like cases. Against 36 measured valence offsets at insulators, HSE06 was 0.73 eV off on average (36% of their size), mostly too low. That missed our marks, but beat predicting no change between like cases. HSE06's isotropic hyperfine couplings were a median of 22% from 9 measured ones. That missed our marks, but beat predicting no change between like cases."], "members": [{"member": "0.3 Å into the amorphous GeO₂ from interface 1, Ge(110) under GeO₂ (at O142, which was bonded to two Ge)", "note": "In a cell of twice the area, charge −2 didn't stay at the defect or gave no result, so it may be bound only by the small cell.", "HSE06": 2.37, "HISS": 2.63, "r²SCAN": 2.49}, {"member": "0.6 Å into the amorphous GeO₂ from interface 1, Ge(110) under GeO₂ (at O190, which was bonded to two Ge)", "HSE06": 2.6, "HISS": 2.93, "r²SCAN": 2.68}, {"member": "2.0 Å into the amorphous GeO₂ from interface 1, Ge(110) under GeO₂ (at O175, which was bonded to two Ge)", "HSE06": 2.76, "HISS": 3.1, "r²SCAN": 2.85}, {"member": "3.3 Å into the amorphous GeO₂ from interface 1, Ge(110) under GeO₂ (at O181, which was bonded to two Ge)", "HSE06": 2.69, "HISS": 3.05, "r²SCAN": 2.77}, {"member": "4.4 Å into the amorphous GeO₂ from interface 1, Ge(110) under GeO₂ (at O165, which was bonded to two Ge)", "HSE06": 2.9, "HISS": 3.3, "r²SCAN": 3.01}, {"member": "5.2 Å into the amorphous GeO₂ from interface 1, Ge(110) under GeO₂ (at O184, which was bonded to two Ge)", "note": "In a cell of twice the area, charge −2 didn't stay at the defect or gave no result, so it may be bound only by the small cell.", "HSE06": 3.24, "HISS": 3.7, "r²SCAN": 3.28}], "agreement": {"margin": 0.05, "all methods": {"on_each_member's_sign": {"agree": 6, "disagree": 0}, "on_each_pair's_order": {"agree": 14, "disagree": 0, "too_close_to_tell": 1}}, "HISS against HSE06": {"on_each_member's_sign": {"agree": 6, "disagree": 0}, "on_each_pair's_order": {"agree": 14, "disagree": 0, "too_close_to_tell": 1}, "mean_difference": 0.358, "mean_absolute_difference_as_percent_of_the_mean_size": 13.0, "mean_absolute_difference_in_changes_between_members_as_percent_of_their_mean_size": 23.1}, "r²SCAN against HSE06": {"on_each_member's_sign": {"agree": 6, "disagree": 0}, "on_each_pair's_order": {"agree": 15, "disagree": 0}, "mean_difference": 0.0867, "mean_absolute_difference_as_percent_of_the_mean_size": 3.1, "mean_absolute_difference_in_changes_between_members_as_percent_of_their_mean_size": 9.4}}}, {"quantity": "the formation energy of charge −2, in eV, with atoms exchanged with their elements and the Fermi level at the valence edge of Ge"}, {"quantity": "the level +2/+1, in eV over the valence edge of Ge"}, {"quantity": "the level +2/0, in eV over the valence edge of Ge"}, {"quantity": "the level +1/0, in eV over the valence edge of Ge"}, {"quantity": "the formation energy of charge +2, in eV, with atoms exchanged with their elements and the Fermi level at the valence edge of Ge"}, {"quantity": "the formation energy of charge +1, in eV, with atoms exchanged with their elements and the Fermi level at the valence edge of Ge"}]}